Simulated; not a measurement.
{"formula": "HfCu4Ag", "space_group": "F-43m", "property": "plasma frequency and Fermi velocity", "method": {"name": "r²SCAN", "program": "The DFT code and BoltzTraP2 26.3.1", "known_error": "In our tests on 28 metals, its plasma frequencies missed the measured ones by 13% in the median and were mostly too high, most of all in the magnets Fe and FeSn, at 1.7 and 2.6 times the measured."}, "notes": ["BoltzTraP2 interpolated the bands from 560 irreducible k-points. The sums over the Fermi surface are at 300 K, without spin–orbit coupling. The plasma frequency is Drude's, unscreened. All electrons are taken to have one mean free path λ, which isn't calculated. Correlations that make electrons heavier are left out."], "values": {"plasma_frequency_eV": 4.47, "rms_fermi_velocity_1e5_m_per_s": 4.26, "resistivity_times_mean_free_path_1e-16_ohm_m2": 11.1}, "structure": {"cell": {"a": 6.903}, "sites": [["Hf", "4a", 0, 0, 0], ["Cu", "16e", 0.6246, 0.6246, 0.6246], ["Ag", "4c", 0.25, 0.25, 0.25]], "relaxed_in": "r²SCAN", "starting_structure": "a calculated one from the Open Quantum Materials Database"}, "ground_state": {"method": "r²SCAN", "program": "dft", "energy_above_hull_meV_per_atom": 0, "magnetic_order": "none"}, "notes_on_the_results": {"notes": ["On their own k-mesh, these sums have 0.58 states per eV and atom at the Fermi level."]}, "run_times": {"this_property": ["r²SCAN single point with band energies, 6 runs (6 atoms, 8×8×8 k-mesh): from 11 s (bands at 45 k-points) to 32 s (bands at 320 k-points) on 4 vCPUs (AMD EPYC), summing to 2.2 min.", "r²SCAN single point with band energies (6 atoms, 8×8×8 k-mesh, bands at 560 k-points): 15 s on 16 vCPUs (AMD EPYC).", "BoltzTraP2, band interpolation and Boltzmann transport, 4 runs (6 atoms, 4 bands): from 4 s (45 irreducible k-points) to 8 s (560 irreducible k-points) on 4 vCPUs (Intel Xeon), summing to 22 s.", "Together these used 14 vCPU-minutes."]}}